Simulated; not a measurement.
{"formula": "ScNi2Pd", "space_group": "P4/mmm", "property": "orbital make-up of the electronic states", "method": {"name": "r²SCAN, with Löwdin's projections of the states", "program": "our DFT code", "known_error": "In our tests on 61 crystals, our DFT code and VASP agreed within 0.05 eV on a centre and 1 point on a share nine times in ten, but another choice of orbitals often changes a share by 10 to 60% of itself, and typically moves a centre by 0.1 eV, or by 0.3 for an early metal's d and 0.7 for a metal's p."}, "notes": ["Our DFT code projects the states on free atoms' orbitals, made orthogonal by Löwdin's method, and our own script averages over energy, so counts and shares are approximate.", "A shell's centre is the mean energy of the middle 80% of its filled states, over all its element's atoms, and its marks are the means around their 10% and 90% points. Its count includes its share of the bonds, so a formally empty shell has one too.", "Energies are from the Fermi level, and states are counted down to −12 eV, or −17 for Sc 3d. A shell may have gaps between its marks, so its centre is a mean and needn't be a level. Weight in a distant band can pull a mark far out, and the centre too.", "Densities of states are of both spins, and are converged to about 5%, except beside narrow peaks and in dips. Those at the Fermi level are averaged over about 0.1 eV, so beside a steep edge they take in its tail.", "The rest of the states lies in shells that aren't named, such as most elements' outer s, or in no orbital, as between the atoms. Most metals' empty p shells aren't projected on, so their neighbours' counts and shares take in part of that weight.", "The d shell of Sc is wide enough to take in part of the neighbours' states, so its weight in the filled states and at the Fermi level can be too high."], "caution": "The crystal's structure or ground state is in some doubt; see the notes after the results.", "structure": {"cell": {"a": 3.788, "c": 3.774}, "sites": [["Sc", "1a", 0, 0, 0], ["Ni", "2e", 0, 0.5, 0.5], ["Pd", "1c", 0.5, 0.5, 0]], "relaxed_in": "r²SCAN", "starting_structure": "a calculated one from the Alexandria database"}, "values": {"filled_shells": {"Sc 3d": {"electrons_per_atom": 2.0, "centre_eV": -2.53, "lower_mark_eV": -4.7, "upper_mark_eV": -0.5}, "Ni 3d": {"electrons_per_atom": 8.9, "centre_eV": -1.61, "lower_mark_eV": -3.2, "upper_mark_eV": -0.7}, "Pd 4d": {"electrons_per_atom": 9.3, "centre_eV": -3.63, "lower_mark_eV": -4.8, "upper_mark_eV": -1.5}}, "states_at_the_fermi_level_per_eV_per_atom": 0.79, "mean_states_per_eV_per_atom_in_ranges_from_the_fermi_level": {"−1.5 to 0 eV": 1.81, "−0.3 to 0 eV": 0.67, "0 to 0.3 eV": 0.57, "0 to 1.5 eV": 0.28}, "shares_at_the_fermi_level_percent": {"Ni 3d": 68, "Pd 4d": 11, "Sc 3d": 8, "the rest": 13}, "states_at_the_fermi_level_per_eV_per_atom_of_its_element": {"Sc 3d": 0.26, "Ni 3d": 1.08, "Pd 4d": 0.34}}, "ground_state": {"method": "r²SCAN", "program": "our DFT code", "energy_above_hull_meV_per_atom": 54, "magnetic_order": "ferromagnetic"}, "notes_on_the_results": {"notes": ["Within 1.5 eV of the Fermi level the density of states, per eV and atom and averaged over about 0.1 eV, is highest (3.40) at −1.45 eV. It stays above half of that from −2.18 to −0.63 eV, which reaches beyond those 1.5 eV. Within 1.5 eV of the Fermi level it is lowest (0.048) at +0.70 eV.", "The remaining notes are on the crystal's structure and ground state.", "DFT often gives a metal weak moments that the real one lacks, so this one's may not be real."]}, "run_times": {"this_property": ["Our DFT code, r²SCAN single point with density of states (4 atoms, 810 k-points, 17×17×17 k-mesh for the density of states, spin-polarised): 44 s on 4 vCPUs (AMD EPYC)."]}}